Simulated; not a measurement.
{"material": "amorphous SiO₂/largely crystalline HfO₂ with an oxide layer of 50% Ga and 50% In, at 10.9×10¹⁴ cations/cm²", "family": "thinner and thicker dipole layers between amorphous silica and largely crystalline hafnia", "design": {"dopant": "In", "codopant": "Ga", "share": 50, "cations": 12}, "added_cations_1e14_per_cm2": {"Ga": 5.44, "In": 5.44}, "method": "Learned potentials made this structure. NEP89 quenched the two films, and PET-MAD relaxed them, and then, with every mass set to 25 u, melted the middle of the stack at 5000 K, held it at 3200 K for 4.5 ps, cooled it to 1400 K in 9 ps and then to 100 K, and relaxed it. r²SCAN at 500 eV (PAW, Γ point, dipole correction) then relaxed it for up to 12 steps, towards 0.12 eV/Å. Atoms tagged 0 stayed where the potentials put them, and those tagged 2 moved as one body. The undoped stacks' and crystalline oxides' values were calculated beforehand in the DFT code, with the same PAW files. A threshold shift is the vacuum step of a blank, which is the same stack with a layer of HfO₂, less this stack's. The blank's layer has as many cations as this one. What HSE06 adds to the blank is taken from a blank with eight. No cell was tested for whether bonds still join the silica to the hafnia.", "check_against_measurements": "At this dose the method failed its check. With La, Al and Y, mean shifts from the blank were 0.37 V off, where predicting no shift gives 0.29, though the three came out in the measured order. From the stack with no layer, which wasn't the check's zero, they were 0.20 V off. The measured values were interpolated or scaled from other doses, and the other elements and quantities are unchecked at this one. No measured shift was compared for Ga. No measured shift was compared for In.", "limits": "There is no silicon channel, gate metal or fixed charge, and the layer was put at the interface by hand. The potentials have no explicit long-range electrostatics. PET-MAD's energies favour large dipoles more than r²SCAN's do, so it probably exaggerates differences between layers. The slab's free faces can set its gap. The melt's height is fixed by an assumed volume for each oxide, which the added thickness mostly repeats.", "note": "This is one small glass. Its step scatters from glass to glass by 0.6 to 1.2 V, depending on the layer, so only the mean of many is a prediction. A state's shares are as the DFT code divides it among the atoms, and another division would give other shares.", "zero_of_the_shifts": "The blank only adds HfO₂ to HfO₂, which should shift nothing, yet its vacuum step lies 0.41 ± 0.05 V from that of the stack with no layer, for an unknown cause. So the zero of these shifts is unsure by about that much, and those from the blank were mostly more negative than the measured ones. This layer's mean shift is negative from the blank and positive from the stack with no layer, so the calculation doesn't show which way it moves a threshold.", "threshold_shift_of_all_cells_V": {"mean": -0.045, "standard_error": 0.074, "cells": 126, "mean_from_the_stack_with_no_layer": 0.359}, "r2SCAN": {"vacuum_step_hafnia_less_silica_eV": -1.236, "slab_gap_eV": 3.007, "highest_filled_state_shares": {"O": 0.95, "Si": 0.0, "Hf": 0.04, "In": 0.01, "Ga": 0.0}, "lowest_empty_state_shares": {"O": 0.55, "Si": 0.02, "Hf": 0.05, "In": 0.31, "Ga": 0.07}, "threshold_shift_V": -0.507, "largest_force_left_eV_per_angstrom": 0.112, "dopants": {"Ga": {"effective_coordination_number": 4.66, "oxygen_bond_angstrom": 1.915, "share_of_its_oxygens_on_Si": 0.23, "share_of_its_oxygens_on_Hf": 0.64}, "In": {"effective_coordination_number": 4.8, "oxygen_bond_angstrom": 2.133, "share_of_its_oxygens_on_Si": 0.21, "share_of_its_oxygens_on_Hf": 0.54}}, "Si_O_Si_bridges": 44, "oxygens_on_one_Si": 8, "O_O_bonds": 0}, "structure_from_the_learned_potentials": {"cell_angstrom": [10.5, 10.5, 30.0], "elements": "O O O O Si O O Si Si Si O O Si O O O O Si Si O O O O O Si Si O Si O O O O O Si Si Si O Si Si Si Si O O O O O O Si O O O O O O O O O O Si Si Si O O Si O O Si O O O Si O O O O O Hf O O Hf O O O O Hf O O O O O O O Hf O Hf O Hf O O Hf O O Hf Hf Hf Hf O Hf Hf O O Hf O O Hf O O O O O O Hf Hf O Hf O O O O O Hf Hf Hf O O Hf O Hf O O Hf O O O O O In Ga O In O O O O O Ga O Ga O O O In Ga Ga O O O O In In In O O Ga", "tags": "101101000001100010010001011001010111111110001101100101011110111010010001211112222122122111112211122211121112211212122121211121121212222212211222111111111111111111111111111111", "positions_angstrom": [[2.788, 6.926, 10.1], [8.428, 9.501, 7.513], [1.299, 2.693, 9.604], [5.021, 5.969, 18.177], [6.46, 1.243, 6.037], [9.369, 4.793, 12.597], [7.334, 5.438, 5.754], [0.918, 10.482, 6.551], [5.293, 10.36, 8.282], [8.407, 6.592, 6.212], [3.147, 2.494, 6.12], [1.179, 5.835, 13.367], [6.838, 7.772, 11.245], [2.041, 4.934, 6.09], [6.105, 4.55, 8.004], [6.341, 0.931, 7.629], [4.8, 10.498, 9.863], [0.314, 2.493, 8.364], [7.405, 8.448, 8.209], [2.188, 9.87, 10.098], [0.814, 1.424, 7.274], [8.409, 8.034, 5.382], [5.873, 8.886, 7.82], [4.652, 5.123, 10.302], [0.693, 5.272, 6.958], [3.449, 0.098, 10.857], [5.762, 2.093, 12.258], [3.574, 0.929, 6.165], [9.287, 2.164, 8.757], [5.462, 2.752, 9.721], [3.861, 0.274, 7.641], [2.687, 1.522, 11.314], [2.281, 0.068, 5.653], [0.785, 9.443, 9.38], [2.623, 6.454, 13.788], [0.441, 4.942, 12.243], [7.465, 6.284, 11.51], [1.243, 6.619, 9.73], [9.211, 1.21, 10.121], [7.781, 4.872, 12.204], [1.283, 2.298, 11.164], [7.872, 6.982, 7.704], [10.147, 10.115, 5.603], [5.003, 0.852, 5.367], [7.058, 8.597, 12.605], [0.401, 7.976, 9.912], [0.218, 3.897, 7.623], [6.538, 2.4, 10.912], [1.241, 3.512, 12.235], [9.927, 5.966, 6.187], [1.153, 6.205, 8.186], [5.247, 7.592, 10.904], [7.592, 0.254, 5.377], [2.309, 7.94, 14.338], [3.555, 4.084, 8.131], [7.659, 1.216, 10.561], [3.633, 6.31, 12.513], [7.468, 3.72, 11.131], [1.674, 9.352, 14.862], [6.264, 4.364, 6.372], [4.082, 6.495, 10.952], [9.977, 10.339, 9.738], [0.608, 5.534, 10.746], [4.898, 4.13, 9.044], [10.239, 1.674, 11.391], [6.743, 2.852, 5.922], [3.355, 4.049, 6.505], [9.408, 4.804, 15.688], [0.94, 9.397, 7.755], [4.732, 4.597, 5.817], [8.635, 9.6, 5.904], [7.469, 8.417, 9.86], [4.653, 9.518, 22.818], [9.07, 0.765, 20.948], [6.123, 4.656, 20.078], [8.578, 7.87, 20.939], [5.929, 3.967, 17.874], [7.422, 0.772, 24.577], [2.124, 9.516, 22.611], [0.882, 2.518, 24.2], [7.422, 7.774, 24.589], [7.408, 0.347, 17.056], [7.421, 4.267, 24.584], [4.978, 4.272, 24.626], [6.422, 9.148, 20.738], [4.978, 7.766, 24.628], [4.657, 2.52, 22.812], [6.068, 0.737, 20.795], [0.965, 5.432, 17.105], [6.029, 7.191, 20.515], [2.84, 4.958, 19.191], [3.519, 7.723, 20.929], [6.127, 2.519, 24.206], [9.9, 9.518, 22.82], [3.143, 1.731, 16.282], [1.168, 2.054, 15.463], [5.747, 2.707, 20.848], [4.98, 0.771, 24.628], [7.373, 6.027, 22.628], [6.125, 9.518, 24.209], [4.049, 2.29, 14.48], [1.018, 8.996, 20.012], [9.311, 2.623, 19.898], [0.876, 6.019, 24.202], [2.94, 9.622, 20.249], [4.309, 5.931, 20.215], [0.718, 2.832, 20.206], [3.539, 7.769, 23.097], [6.121, 6.02, 24.209], [2.792, 7.748, 17.453], [8.702, 4.306, 20.919], [8.786, 7.77, 23.111], [0.579, 9.149, 16.113], [7.371, 9.52, 22.624], [7.7, 6.023, 20.393], [4.656, 6.021, 22.809], [10.234, 4.272, 24.631], [2.15, 2.516, 17.864], [2.175, 7.772, 24.575], [7.134, 2.458, 19.164], [9.902, 6.022, 22.816], [2.586, 2.925, 19.787], [9.041, 9.579, 16.9], [3.254, 0.991, 20.886], [3.542, 4.27, 23.094], [5.408, 8.304, 16.298], [4.742, 2.522, 19.055], [2.128, 2.521, 22.611], [7.559, 9.572, 19.208], [2.175, 4.266, 24.568], [6.09, 0.675, 18.573], [3.544, 0.769, 23.095], [8.79, 4.271, 23.109], [10.235, 0.77, 24.629], [9.904, 2.522, 22.817], [0.88, 9.516, 24.201], [6.421, 5.272, 16.139], [8.792, 0.77, 23.106], [2.175, 0.767, 24.565], [7.764, 6.078, 18.364], [9.608, 9.555, 20.031], [2.126, 6.025, 22.616], [10.233, 7.767, 24.633], [7.377, 2.525, 22.622], [6.044, 0.27, 14.488], [4.003, 10.16, 12.315], [9.532, 6.258, 17.123], [7.887, 4.049, 15.172], [8.736, 10.256, 14.988], [6.837, 8.853, 14.61], [4.192, 3.712, 16.752], [6.922, 4.62, 13.615], [6.666, 2.881, 16.146], [2.925, 10.172, 15.566], [2.551, 10.068, 18.286], [4.8, 0.978, 13.309], [0.99, 10.174, 13.665], [3.93, 9.28, 17.046], [3.403, 5.6, 14.954], [4.671, 0.624, 17.127], [9.906, 0.128, 18.368], [10.22, 1.155, 14.173], [1.252, 8.73, 17.951], [6.413, 6.909, 17.078], [3.969, 4.022, 21.086], [9.962, 8.044, 18.152], [8.586, 2.352, 14.524], [9.38, 3.269, 18.088], [0.389, 3.459, 16.778], [5.0, 4.168, 14.782], [3.007, 5.675, 17.169], [4.905, 9.54, 19.348], [7.976, 7.829, 16.239], [7.335, 1.232, 15.401]]}, "structure_after_r2SCAN": {"cell_angstrom": [10.5, 10.5, 30.0], "elements": "O O O O Si O O Si Si Si O O Si O O O O Si Si O O O O O Si Si O Si O O O O O Si Si Si O Si Si Si Si O O O O O O Si O O O O O O O O O O Si Si Si O O Si O O Si O O O Si O O O O O Hf O O Hf O O O O Hf O O O O O O O Hf O Hf O Hf O O Hf O O Hf Hf Hf Hf O Hf Hf O O Hf O O Hf O O O O O O Hf Hf O Hf O O O O O Hf Hf Hf O O Hf O Hf O O Hf O O O O O In Ga O In O O O O O Ga O Ga O O O In Ga Ga O O O O In In In O O Ga", "tags": "101101000001100010010001011001010111111110001101100101011110111010010001211112222122122111112211122211121112211212122121211121121212222212211222111111111111111111111111111111", "positions_angstrom": [[2.898, 6.996, 9.939], [8.428, 9.501, 7.513], [1.313, 2.68, 9.586], [5.213, 5.938, 17.873], [6.46, 1.243, 6.037], [9.428, 4.812, 12.385], [7.334, 5.438, 5.754], [0.918, 10.482, 6.551], [5.293, 10.36, 8.282], [8.407, 6.592, 6.212], [3.147, 2.494, 6.12], [1.226, 5.802, 13.321], [6.919, 7.738, 11.132], [2.041, 4.934, 6.09], [6.105, 4.55, 8.004], [6.341, 0.931, 7.629], [4.832, 10.507, 9.854], [0.314, 2.493, 8.364], [7.405, 8.448, 8.209], [2.21, 9.891, 10.057], [0.814, 1.424, 7.274], [8.409, 8.034, 5.382], [5.873, 8.886, 7.82], [4.701, 5.12, 10.288], [0.693, 5.272, 6.958], [3.472, 0.091, 10.818], [5.838, 2.14, 12.168], [3.574, 0.929, 6.165], [9.287, 2.164, 8.757], [5.444, 2.724, 9.665], [3.861, 0.274, 7.641], [2.748, 1.529, 11.272], [2.281, 0.068, 5.653], [0.806, 9.436, 9.376], [2.691, 6.432, 13.643], [0.519, 4.924, 12.175], [7.518, 6.231, 11.229], [1.337, 6.643, 9.699], [9.22, 1.181, 10.093], [7.858, 4.846, 11.946], [1.332, 2.275, 11.134], [7.872, 6.982, 7.704], [10.147, 10.115, 5.603], [5.003, 0.852, 5.367], [7.224, 8.494, 12.489], [0.468, 7.972, 9.946], [0.218, 3.897, 7.623], [6.584, 2.379, 10.795], [1.27, 3.471, 12.217], [9.927, 5.966, 6.187], [1.153, 6.205, 8.186], [5.321, 7.613, 10.806], [7.592, 0.254, 5.377], [2.415, 7.935, 14.1], [3.555, 4.084, 8.131], [7.664, 1.143, 10.499], [3.657, 6.291, 12.354], [7.577, 3.664, 10.899], [1.813, 9.378, 14.536], [6.264, 4.364, 6.372], [4.148, 6.534, 10.836], [9.995, 10.319, 9.728], [0.815, 5.505, 10.703], [4.898, 4.13, 9.044], [10.277, 1.641, 11.372], [6.743, 2.852, 5.922], [3.355, 4.049, 6.505], [9.553, 4.823, 15.321], [0.94, 9.397, 7.755], [4.732, 4.597, 5.817], [8.635, 9.6, 5.904], [7.548, 8.479, 9.823], [4.924, 9.397, 22.412], [9.286, 0.647, 20.582], [6.369, 4.557, 19.705], [8.851, 7.739, 20.545], [6.119, 3.916, 17.538], [7.693, 0.65, 24.172], [2.395, 9.395, 22.206], [1.153, 2.397, 23.794], [7.693, 7.653, 24.183], [7.586, 0.336, 16.717], [7.693, 4.146, 24.178], [5.25, 4.151, 24.22], [6.671, 9.048, 20.331], [5.249, 7.645, 24.223], [4.928, 2.399, 22.407], [6.278, 0.618, 20.415], [1.111, 5.423, 16.797], [6.284, 7.09, 20.177], [3.039, 4.899, 18.902], [3.768, 7.633, 20.541], [6.398, 2.398, 23.8], [10.171, 9.396, 22.415], [3.271, 1.687, 16.003], [1.299, 1.994, 15.131], [6.009, 2.601, 20.48], [5.251, 0.65, 24.223], [7.644, 5.906, 22.222], [6.396, 9.397, 23.804], [4.134, 2.293, 14.24], [1.264, 8.912, 19.629], [9.533, 2.482, 19.455], [1.148, 5.898, 23.796], [3.182, 9.526, 19.855], [4.558, 5.844, 19.894], [0.928, 2.692, 19.838], [3.81, 7.647, 22.691], [6.392, 5.898, 23.804], [2.971, 7.721, 17.128], [8.959, 4.18, 20.509], [9.057, 7.649, 22.705], [0.738, 9.192, 15.797], [7.643, 9.399, 22.218], [7.954, 5.9, 20.016], [4.927, 5.899, 22.404], [10.505, 4.151, 24.225], [2.297, 2.534, 17.528], [2.446, 7.65, 24.17], [7.359, 2.338, 18.822], [10.173, 5.901, 22.41], [2.794, 2.845, 19.446], [9.224, 9.593, 16.614], [3.493, 0.883, 20.487], [3.813, 4.148, 22.688], [5.572, 8.261, 15.998], [4.976, 2.422, 18.684], [2.4, 2.4, 22.206], [7.81, 9.446, 18.802], [2.446, 4.144, 24.163], [6.254, 0.612, 18.205], [3.815, 0.648, 22.689], [9.061, 4.15, 22.703], [10.506, 0.649, 24.223], [10.176, 2.401, 22.411], [1.151, 9.395, 23.796], [6.569, 5.257, 15.81], [9.063, 0.649, 22.7], [2.446, 0.645, 24.16], [7.958, 6.009, 17.996], [9.85, 9.447, 19.687], [2.397, 5.904, 22.21], [10.504, 7.646, 24.227], [7.648, 2.403, 22.217], [6.218, 0.261, 14.224], [4.034, 10.12, 12.253], [9.7, 6.276, 16.752], [8.024, 4.051, 14.858], [8.913, 10.271, 14.689], [6.993, 8.858, 14.434], [4.368, 3.688, 16.469], [6.991, 4.601, 13.333], [6.842, 2.861, 15.844], [3.094, 10.162, 15.212], [2.741, 10.071, 17.914], [4.894, 0.95, 13.161], [1.126, 10.15, 13.316], [4.099, 9.248, 16.694], [3.522, 5.579, 14.755], [4.842, 0.577, 16.768], [10.105, 0.141, 18.075], [10.349, 1.14, 13.808], [1.447, 8.715, 17.588], [6.582, 6.868, 16.778], [4.231, 3.896, 20.702], [10.16, 8.041, 17.814], [8.733, 2.375, 14.177], [9.551, 3.204, 17.681], [0.541, 3.47, 16.368], [5.115, 4.154, 14.49], [3.159, 5.631, 16.919], [5.133, 9.422, 18.946], [8.158, 7.828, 15.971], [7.526, 1.242, 15.072]]}, "run_times": ["melt and quench of 2 cells with the learned potential PET-MAD, 64 runs (174 atoms): 2,272 to 5,808 s each on 4 vCPUs (AMD EPYC, Intel Xeon).", "r²SCAN relaxation, 127 runs (174 atoms): 98 to 1,355 s each on 16 vCPUs (AMD EPYC, Intel Xeon).", "HSE06 single point, 4 runs (174 atoms): 565 to 763 s each on 16 vCPUs (AMD EPYC)."]}